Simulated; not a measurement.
{"formula": "Sc3AuGa3", "space_group": "Imm2", "property": "orbital make-up of the electronic states", "method": {"name": "r²SCAN, with Löwdin's projections of the states", "program": "our DFT code", "known_error": "In our tests on 61 crystals, our DFT code and VASP agreed within 0.05 eV on a centre and 1 point on a share nine times in ten, but another choice of orbitals often changes a share by 10 to 60% of itself, and typically moves a centre by 0.1 eV, or by 0.3 for an early metal's d and 0.7 for a metal's p."}, "notes": ["Our DFT code projects the states on free atoms' orbitals, made orthogonal by Löwdin's method, and our own script averages over energy, so counts and shares are approximate.", "A shell's centre is the mean energy of the middle 80% of its filled states, over all its element's atoms, and its marks are the means around their 10% and 90% points. Its count includes its share of the bonds, so a formally empty shell has one too.", "Energies are from the Fermi level, and states are counted down to −12 eV, or −17 for Sc 3d, Ga 4s and Ga 4p. A shell may have gaps between its marks, so its centre is a mean and needn't be a level. Weight in a distant band can pull a mark far out, and the centre too.", "Densities of states are of both spins, and are converged to about 5%, except beside narrow peaks and in dips. Those at the Fermi level are averaged over about 0.1 eV, so beside a steep edge they take in its tail.", "The rest of the states lies in shells that aren't named, such as most elements' outer s, or in no orbital, as between the atoms. Most metals' empty p shells aren't projected on, so their neighbours' counts and shares take in part of that weight.", "The d shell of Sc is wide enough to take in part of the neighbours' states, so its weight in the filled states and at the Fermi level can be too high.", "These states are calculated without spin–orbit coupling, which would split Au 5d."], "caution": "The crystal's structure or ground state is in some doubt; see the notes after the results.", "structure": {"cell": {"a": 3.399, "b": 4.248, "c": 18.407}, "sites": [["Sc", "2a", 0, 0, 0], ["Sc", "2a", 0, 0, 0.3906], ["Sc", "2b", 0, 0.5, 0.1947], ["Au", "2b", 0, 0.5, 0.7635], ["Ga", "2a", 0, 0, 0.5492], ["Ga", "2a", 0, 0, 0.8451], ["Ga", "2b", 0, 0.5, 0.627]], "relaxed_in": "r²SCAN", "starting_structure": "a calculated one from the Alexandria database"}, "values": {"filled_shells": {"Sc 3d": {"electrons_per_atom": 1.8, "centre_eV": -1.74, "lower_mark_eV": -5.8, "upper_mark_eV": -0.2}, "Au 5d": {"electrons_per_atom": 9.5, "centre_eV": -5.4, "lower_mark_eV": -6.3, "upper_mark_eV": -4.2}, "Ga 4s": {"electrons_per_atom": 1.2, "centre_eV": -6.78, "lower_mark_eV": -9.1, "upper_mark_eV": -3.0}, "Ga 4p": {"electrons_per_atom": 2.5, "centre_eV": -2.78, "lower_mark_eV": -6.8, "upper_mark_eV": -0.7}}, "states_at_the_fermi_level_per_eV_per_atom": 0.55, "mean_states_per_eV_per_atom_in_ranges_from_the_fermi_level": {"−1.5 to 0 eV": 0.55, "−0.3 to 0 eV": 0.57, "0 to 0.3 eV": 0.6, "0 to 1.5 eV": 0.64}, "shares_at_the_fermi_level_percent": {"Sc 3d": 68, "Ga 4p": 19, "Au 5d": 2, "Ga 4s": 2, "the rest": 9}, "states_at_the_fermi_level_per_eV_per_atom_of_its_element": {"Sc 3d": 0.87, "Au 5d": 0.085, "Ga 4s": 0.02, "Ga 4p": 0.25}}, "ground_state": {"method": "r²SCAN", "program": "our DFT code", "energy_above_hull_meV_per_atom": 48, "magnetic_order": "ferromagnetic", "kind_of_order_is_decided_in_this_method": false}, "notes_on_the_results": {"notes": ["Within 1.5 eV of the Fermi level the density of states, per eV and atom and averaged over about 0.1 eV, is highest (0.78) at +0.40 eV. Within 1.5 eV of the Fermi level it is lowest (0.45) at −1.00 eV.", "The remaining notes are on the crystal's structure and ground state.", "The magnetic order is undecided, since the lowest states are too close to rank with confidence. DFT often gives a metal weak moments that the real one lacks, so this one's may not be real."]}, "run_times": {"this_property": ["Our DFT code, r²SCAN single point with density of states, 2 runs (7 atoms, 20×20×20 k-mesh for the density of states, spin-polarised): 4.0 min (11×11×11 k-mesh) and 5.5 min (16×16×16 k-mesh) on 16 vCPUs (AMD EPYC)."]}}